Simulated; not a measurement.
{"formula": "CaSeO4", "space_group": "P6_422", "property": "spin–orbit splittings at the band edges", "method": {"name": "r²SCAN with spin–orbit coupling", "program": "dft", "known_error": "In our tests on 11 semiconductors with no atom heavier than tellurium, r²SCAN's split-off energies were typically 5% under the measured ones (in Carrier and Wei, arXiv:cond-mat/0403409), while its gaps are usually too narrow, and its spin splittings have had only one test against measurement (Sakano et al., arXiv:1205.3005)."}, "notes": ["The bands, and so the gap, were made self-consistent with spin–orbit coupling, with no atom moved.", "The remaining notes are on the crystal's structure and ground state.", "The gap in r²SCAN is typically 20 to 30% too narrow, by our tests."], "caution": "The crystal's structure or ground state is in some doubt; see the notes after the results.", "structure": {"cell": {"a": 7.177, "c": 6.612}, "sites": [["Ca", "3c", 0.5, 0, 0], ["Se", "3d", 0.5, 0, 0.5], ["O", "12k", 0.1434, 0.4423, 0.679]], "relaxed_in": "r²SCAN", "starting_structure": "a guess, made by putting other elements into another crystal's structure, and relaxing or resizing it with learned potentials"}, "values": {"r²SCAN_gap_without_the_coupling_eV": 4.72, "r²SCAN_gap_with_the_coupling_eV": 4.72, "valence_top_at": "Γ", "conduction_bottom_at": "Γ", "valence_spin_splitting_meV": 0, "valence_spin_splitting_coefficient_α_eV_Å": "under 0.05", "conduction_spin_splitting_meV": 0, "conduction_spin_splitting_coefficient_α_eV_Å": "under 0.05"}, "ground_state": {"method": "r²SCAN", "program": "dft", "energy_above_hull_meV_per_atom": 21, "magnetic_order": "none"}, "notes_on_the_results": {"notes": ["Without the coupling, neither edge is a threefold level that lies clear of the other bands, so no split-off energy is given.", "Spins at the valence edge: the band's two branches lie within 1 meV of each other. Near Γ they have no splitting that is linear in k, or one with a coefficient under 0.05 eV Å.", "Spins at the conduction edge: the band's two branches lie within 1 meV of each other. Near Γ they have no splitting that is linear in k, or one with a coefficient under 0.05 eV Å.", "The remaining notes are on the crystal's structure and ground state.", "The crystal lies 21 meV per atom above another structure of this formula, one from the Materials Project in space group Cmce."]}, "run_times": {"this_property": ["r²SCAN+SOC single point with band energies (18 atoms, 4×4×4 k-mesh, with a search for the band edges over many further k-points): 46 s on 16 vCPUs (AMD EPYC)."]}}